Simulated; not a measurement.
{"series": "F at the O vacancy of amorphous InGaZnO₄ in a stack of amorphous SiO₂ on amorphous InGaZnO₄ (model 2), by its depth at interface 1, amorphous InGaZnO₄ under amorphous SiO₂", "what_changes": "its depth, and with it the local bonds and strain, which differ from site to site", "about": "These values are gathered from the members' own records, and the series may have further members that aren't given here. A pair of members is compared in the methods that have both. The methods disagree on it if two put it in opposite orders, each by more than any stated margin, and it's otherwise too close to tell if one is within that margin. Signs are counted likewise. A percentage is null where the mean size is within the margin. Agreement between methods doesn't show that they're right.", "quantities": [{"quantity": "the binding energy against the free atoms or radicals, in eV, with the Fermi level at mid-gap in amorphous InGaZnO₄", "methods_and_checks": ["Plane-wave PAW DFT, with waves that fade out about a cutoff of 510 eV and end at 561, the one k-point (¼, ¼, ¼) and 0.01 eV of Gaussian smearing. The meta-GGA r²SCAN and the screened hybrid HSE06 each relaxed all the atoms, at a fixed lattice. The learned potential PET-MAD proposed the forms. Each defect is in its lowest held charge, and a group such as OH is whole unless a note says otherwise. A layer's band edges are calculated apart, in the same functional on a k-mesh, and lined up by the potential at its inner atoms. They are the bulk material's, and lack a thin layer's confinement, though a monolayer's are those of the lone sheet. A crystal's have r²SCAN's shift from spin–orbit coupling, which nothing else has, and a glass's lie in the tails of its bands. Against 10 measured activation energies of H₂'s reaction with dangling bonds and of the H's loss, with zero-point terms, HSE06 was 0.35 eV off on average (16% of their size). That missed our marks, but beat predicting no change between like cases. The others' mean misses were: HISS 0.36 eV (17%), r²SCAN 0.39 eV (18%). At the Si and Ge of a channel, its barriers counted from H₂ in the gas were on average 0.33 eV too low (21%), and its energies to free an H atom 0.48 eV too high (18%). Some of the measured barriers count from H₂ dissolved in the oxide, which could move that first error by 0.1 eV (6%) either way. Those are all in Si, SiGe, SiC or SiO₂, and no other material's, passivant's or step's energy was checked. r²SCAN's anharmonic X–H stretches were on average 2.6% from 12 measured ones, some of them on free surfaces. That failed our check, as it did no better between like cases than predicting no change. Against 10 measured levels of dangling bonds at Si and SiC under SiO₂, HSE06 was 0.58 eV off on average (28% of the gap). That failed our check, as it did no better between like cases than predicting no change. On Si its +1/0 levels were on average 0.31 eV too low (28%), and its 0/−1 levels 0.13 eV too high (12%). On SiC those of a C adatom over a second-layer C, which may not be the measured centre, were 2.01 eV too high (62%). Against 46 measured levels of main-group defects in bulk crystals, placed in the middle of such stacks' channels, HSE06 gave a value for 43, and was 0.13 eV off on average (7% of the gap). That missed our marks, but beat predicting no change between like cases. Against 24 measured levels of transition metals placed likewise, HSE06 was 0.18 eV off on average (13% of the gap). That passed our check. Against 9 measured levels in insulators, which are less surely assigned, HSE06 gave a value for 7, and was 0.54 eV off on average (8% of the insulator's calculated gap), mostly too low. That missed our marks, but beat predicting no change between like cases. Against 36 measured valence offsets at insulators, HSE06 was 0.73 eV off on average (36% of their size), mostly too low. That missed our marks, but beat predicting no change between like cases. HSE06's isotropic hyperfine couplings were a median of 22% from 9 measured ones. That missed our marks, but beat predicting no change between like cases. For amorphous SiO₂ on amorphous InGaZnO₄ (model 2), the HSE06 barrier for holes from amorphous InGaZnO₄ into amorphous SiO₂, as a mean over its interfaces, is 0.48 eV (30%) under one laboratory's measurement."], "members": [{"member": "at a depth of 1.2 Å (O76, which was bonded to two Zn and one In)", "note": "At mid-gap HSE06 has the charge +2 when bare, and +1 with the passivant. Bare: In HSE06's charge +2 every held start rebonded, so that the defect left the site at which it was made, or spread into the glass. A level to a charge that stayed includes that rearrangement, which needn't be undone when the carrier returns. Bare: In r²SCAN charge +2 lies 0.60 eV lower, by its relaxation alone, once the defect has moved to a site nearby, which r²SCAN's values leave out and the other functionals' include. So its levels and U with that charge don't compare with theirs. Bare: In charge +2 the atoms ended in different forms in HSE06 and r²SCAN, so part of their difference is one of structure. "}, {"member": "at a depth of 2.3 Å (O106, which was bonded to one Ga, one In and one Zn)", "note": "At mid-gap HSE06 has the charge +2 when bare, and +1 with the passivant. Bare: In HSE06's charge +2 the atoms that have moved or rebonded reach nearly or right across the cell, so that form may need its own periodic images. Bare: In HSE06's charge +2 every held start rebonded, so that the defect left the site at which it was made, or spread into the glass. A level to a charge that stayed includes that rearrangement, which needn't be undone when the carrier returns. Bare: In HSE06 these atoms have left their sites in the clean stack, by up to 3.5 Å: in charge 0, Ga19 and Zn44. The energies and levels of such a charge include that rearrangement. Bare: In charge 0 the atoms ended in different forms in HSE06 and r²SCAN, so part of their difference is one of structure.", "HSE06": 2.8, "HISS": 2.87, "r²SCAN": 3.68}, {"member": "at a depth of 3.2 Å (O131, which was bonded to two Ga and one Zn)", "note": "At mid-gap HSE06 has the charge +2 when bare, and +1 with the passivant. Bare: In HSE06's charge +2, +1 and 0 the atoms that have moved or rebonded reach nearly or right across the cell, so that form may need its own periodic images. In HSE06's charge +1 the passivated vacancy has moved or spread, by the test that the bare one has. Such a charge's energies and levels include that rearrangement. Bare: In r²SCAN charge +2 lies 1.48 eV lower, by its relaxation alone, once the defect has moved to a site nearby, which isn't counted here. Bare: In charge +2 and 0 the atoms ended in different forms in HSE06 and r²SCAN, so part of their difference is one of structure. With the passivant: In HSE06 these atoms have left their sites in the clean stack, by up to 2.4 Å: in charge +1, O120 and O134. The energies and levels of such a charge include that rearrangement. With the passivant: In HSE06's charge +1 the stack has rebonded well beyond the defect, and an atom over 5 Å away has moved by over 1 Å. Its energy and levels include that rearrangement."}, {"member": "at a depth of 6.6 Å (O110, which was bonded to three Ga and one In)", "note": "At mid-gap HSE06 has the charge +2 when bare, and +1 with the passivant. Bare: In r²SCAN charge +2 lies 0.90 eV lower, by its relaxation alone, once the defect has moved to a site nearby, which isn't counted here. Bare: In charge +2 and 0 the atoms ended in different forms in HSE06 and r²SCAN, so part of their difference is one of structure. ", "HSE06": 4.93, "HISS": 4.86, "r²SCAN": 5.59}]}, {"quantity": "the energy that passivation takes up, in eV, with atoms exchanged with their elements and the Fermi level at mid-gap in amorphous InGaZnO₄", "methods_and_checks": ["Plane-wave PAW DFT, with waves that fade out about a cutoff of 510 eV and end at 561, the one k-point (¼, ¼, ¼) and 0.01 eV of Gaussian smearing. The meta-GGA r²SCAN and the screened hybrid HSE06 each relaxed all the atoms, at a fixed lattice. The learned potential PET-MAD proposed the forms. Each defect is in its lowest held charge, and a group such as OH is whole unless a note says otherwise. A layer's band edges are calculated apart, in the same functional on a k-mesh, and lined up by the potential at its inner atoms. They are the bulk material's, and lack a thin layer's confinement, though a monolayer's are those of the lone sheet. A crystal's have r²SCAN's shift from spin–orbit coupling, which nothing else has, and a glass's lie in the tails of its bands. Against 10 measured activation energies of H₂'s reaction with dangling bonds and of the H's loss, with zero-point terms, HSE06 was 0.35 eV off on average (16% of their size). That missed our marks, but beat predicting no change between like cases. The others' mean misses were: HISS 0.36 eV (17%), r²SCAN 0.39 eV (18%). At the Si and Ge of a channel, its barriers counted from H₂ in the gas were on average 0.33 eV too low (21%), and its energies to free an H atom 0.48 eV too high (18%). Some of the measured barriers count from H₂ dissolved in the oxide, which could move that first error by 0.1 eV (6%) either way. Those are all in Si, SiGe, SiC or SiO₂, and no other material's, passivant's or step's energy was checked. r²SCAN's anharmonic X–H stretches were on average 2.6% from 12 measured ones, some of them on free surfaces. That failed our check, as it did no better between like cases than predicting no change. Against 10 measured levels of dangling bonds at Si and SiC under SiO₂, HSE06 was 0.58 eV off on average (28% of the gap). That failed our check, as it did no better between like cases than predicting no change. On Si its +1/0 levels were on average 0.31 eV too low (28%), and its 0/−1 levels 0.13 eV too high (12%). On SiC those of a C adatom over a second-layer C, which may not be the measured centre, were 2.01 eV too high (62%). Against 46 measured levels of main-group defects in bulk crystals, placed in the middle of such stacks' channels, HSE06 gave a value for 43, and was 0.13 eV off on average (7% of the gap). That missed our marks, but beat predicting no change between like cases. Against 24 measured levels of transition metals placed likewise, HSE06 was 0.18 eV off on average (13% of the gap). That passed our check. Against 9 measured levels in insulators, which are less surely assigned, HSE06 gave a value for 7, and was 0.54 eV off on average (8% of the insulator's calculated gap), mostly too low. That missed our marks, but beat predicting no change between like cases. Against 36 measured valence offsets at insulators, HSE06 was 0.73 eV off on average (36% of their size), mostly too low. That missed our marks, but beat predicting no change between like cases. HSE06's isotropic hyperfine couplings were a median of 22% from 9 measured ones. That missed our marks, but beat predicting no change between like cases. For amorphous SiO₂ on amorphous InGaZnO₄ (model 2), the HSE06 barrier for holes from amorphous InGaZnO₄ into amorphous SiO₂, as a mean over its interfaces, is 0.48 eV (30%) under one laboratory's measurement."], "members": [{"member": "at a depth of 1.2 Å (O76, which was bonded to two Zn and one In)", "note": "At mid-gap HSE06 has the charge +2 when bare, and +1 with the passivant. Bare: In HSE06's charge +2 every held start rebonded, so that the defect left the site at which it was made, or spread into the glass. A level to a charge that stayed includes that rearrangement, which needn't be undone when the carrier returns. Bare: In r²SCAN charge +2 lies 0.60 eV lower, by its relaxation alone, once the defect has moved to a site nearby, which r²SCAN's values leave out and the other functionals' include. So its levels and U with that charge don't compare with theirs. Bare: In charge +2 the atoms ended in different forms in HSE06 and r²SCAN, so part of their difference is one of structure. ", "r²SCAN": -4.31}, {"member": "at a depth of 2.3 Å (O106, which was bonded to one Ga, one In and one Zn)", "note": "At mid-gap HSE06 has the charge +2 when bare, and +1 with the passivant. Bare: In HSE06's charge +2 the atoms that have moved or rebonded reach nearly or right across the cell, so that form may need its own periodic images. Bare: In HSE06's charge +2 every held start rebonded, so that the defect left the site at which it was made, or spread into the glass. A level to a charge that stayed includes that rearrangement, which needn't be undone when the carrier returns. Bare: In HSE06 these atoms have left their sites in the clean stack, by up to 3.5 Å: in charge 0, Ga19 and Zn44. The energies and levels of such a charge include that rearrangement. Bare: In charge 0 the atoms ended in different forms in HSE06 and r²SCAN, so part of their difference is one of structure.", "HSE06": -2.03, "HISS": -2.23, "r²SCAN": -2.83}, {"member": "at a depth of 3.2 Å (O131, which was bonded to two Ga and one Zn)", "note": "At mid-gap HSE06 has the charge +2 when bare, and +1 with the passivant. Bare: In HSE06's charge +2, +1 and 0 the atoms that have moved or rebonded reach nearly or right across the cell, so that form may need its own periodic images. In HSE06's charge +1 the passivated vacancy has moved or spread, by the test that the bare one has. Such a charge's energies and levels include that rearrangement. Bare: In r²SCAN charge +2 lies 1.48 eV lower, by its relaxation alone, once the defect has moved to a site nearby, which isn't counted here. Bare: In charge +2 and 0 the atoms ended in different forms in HSE06 and r²SCAN, so part of their difference is one of structure. With the passivant: In HSE06 these atoms have left their sites in the clean stack, by up to 2.4 Å: in charge +1, O120 and O134. The energies and levels of such a charge include that rearrangement. With the passivant: In HSE06's charge +1 the stack has rebonded well beyond the defect, and an atom over 5 Å away has moved by over 1 Å. Its energy and levels include that rearrangement."}, {"member": "at a depth of 6.6 Å (O110, which was bonded to three Ga and one In)", "note": "At mid-gap HSE06 has the charge +2 when bare, and +1 with the passivant. Bare: In r²SCAN charge +2 lies 0.90 eV lower, by its relaxation alone, once the defect has moved to a site nearby, which isn't counted here. Bare: In charge +2 and 0 the atoms ended in different forms in HSE06 and r²SCAN, so part of their difference is one of structure. ", "HSE06": -4.15, "HISS": -4.21, "r²SCAN": -4.74}]}]}